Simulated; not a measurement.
{"formula": "ScV2O6", "space_group": "Cm", "property": "piezoelectric response", "method": {"name": "r²SCAN+U (U = 1 eV on V), from the Berry phases and stresses of strained cells, the Born charges and the vibrations at Γ, at 0 K, with those charges from Berry phases, and with the electronic permittivity in HSE06, in its magnetic order and averaged over that order's domains", "program": "dft", "known_error": "In our tests of r²SCAN on three crystals like wurtzite, d₃₃ was 2 to 20% from the measured one, and a soft crystal's coefficients, or those whose electrons' and atoms' parts largely cancel, can be much further off; none of those tests was on a magnet."}, "notes": ["Perturbation theory here doesn't take r²SCAN with spin, so the electronic permittivity, on which k² and g rest in part, is HSE06's. In our tests HSE06's electronic permittivity was 5% below the measured one in MnO, and 7 to 25% below PBEsol+U's in four oxides.", "The coefficients are the independent ones of one structural domain, in Voigt's notation, with x along a and y in the plane of a and b. e is for a held strain, and d for a free crystal. Both change sign in the inverted crystal.", "The remaining notes are on the crystal's structure and ground state.", "r²SCAN+U can choose the wrong magnetic order, or give one to a crystal that really has none.", "A U can give moments to a compound with one d electron that really has none, as it does the metal SrVO₃, and VO₂, whose ions really pair."], "caution": "Some of these results are doubtful; see the notes after them.", "structure": {"cell": {"a": 9.473, "b": 3.617, "c": 6.552, "beta": 115.88}, "sites": [["Sc", "2a", 0, 0, 0], ["V", "2a", 0.1463, 0, 0.6026], ["V", "2a", 0.7835, 0, 0.3406], ["O", "2a", 0.2289, 0, 0.3635], ["O", "2a", 0.304, 0, 0.8501], ["O", "2a", 0.6087, 0, 0.0609], ["O", "2a", 0.6545, 0, 0.5391], ["O", "2a", 0.9271, 0, 0.2522], ["O", "2a", 0.9847, 0, 0.6646]], "relaxed_in": "r²SCAN+U (U = 1 eV on V)", "starting_structure": "a calculated one from the Alexandria database"}, "values": {"largest_longitudinal_e_C_per_m2": 2.18, "largest_longitudinal_d_pC_per_N": null, "largest_shear_d_pC_per_N": null, "size_of_hydrostatic_d_pC_per_N": 4.7, "largest_longitudinal_g_mV_m_per_N": null, "largest_thickness_coupling_k2_percent": 3.8, "largest_shear_thickness_coupling_k2_percent": null, "largest_clamped_film_e31f_C_per_m2": null, "largest_harvesting_figure_GPa": null, "e_C_per_m2": {"e11": 0.54, "e12": -0.01, "e13": 0.11, "e15": 0.87, "e24": 1.19, "e26": 1.7, "e31": 0.63, "e32": 1.17, "e33": -0.12, "e35": 0.17}, "d_pC_per_N": null, "elastic_constants_GPa": {"C11": 235, "C12": 94.1, "C13": 94.3, "C22": 281, "C23": 97.3, "C33": 196, "C44": 19.5, "C55": 74.4, "C66": 39.9, "C15": 7.6, "C25": -33.4, "C35": -28.8, "C46": -24.7}}, "ground_state": {"method": "r²SCAN+U", "program": "dft", "energy_above_hull_meV_per_atom": 54, "magnetic_order": "antiferromagnetic"}, "notes_on_the_results": {"notes": ["The longitudinal e is largest in size along (x, y, z) = (0.53, 0.74, 0.42), at +2.18 C/m². Of that, +0.01 comes from the electrons with the atoms held, and +2.17 from the atoms' shifts, to which the vibration at 148 cm⁻¹ (49% O and 45% Sc, by kinetic energy) gives +2.76.", "A plate's most nearly longitudinal thickness vibration has a coupling k² of up to 3.8%, with the plate's normal along (x, y, z) = (0.79, 0.00, 0.62). Along it, the static permittivity with the cell held is 21.6, and the stiffness against stretching is 221 GPa. A shear thickness vibration's k² is too unsure to count as a result, since a small error in the forces would change it by more than a quarter.", "A clamped film's transverse coefficient e₃₁,f is too unsure to count as a result, since a small error in the forces would change it by more than a quarter.", "The strain coefficients d are too unsure to count one by one, since together they would change by more than a quarter with C₁₁, C₂₂, … C₆₆ each 1 GPa stiffer and the vibrations stiffer by their likely error. Most of that change comes from the vibrations, the lowest of which is at 55 cm⁻¹. So stiffened, the largest longitudinal d would be 104 pC/N, a plate's largest voltage coefficient g would be 95.4 mV m/N and the largest shear coefficient would be 264 pC/N. The hydrostatic coefficient, which is the polarisation that an equal pressure on all sides gives, is less sensitive, and is 4.7 pC/N in size.", "Those oversensitive figures came out as follows: the shear k² 41.6%, e₃₁,f 8.21 C/m², e₃₁,f²/ε 29.8 GPa, the largest longitudinal d 252.6 pC/N, a plate's largest g 162.7 mV m/N and the largest shear coefficient 649.7 pC/N.", "For comparison, the crystal was relaxed again and calculated wholly in PBEsol, with a U of 2.4 eV on V. Its volume there is 0.2% smaller, and its space group is P1. Its gap on the k-mesh is then 1.14 eV. That gives a largest longitudinal e of 4.21 C/m² and d of 68.9 pC/N. That relaxation, and any run in PBEsol with phonons or Berry phases, count in this record's times, but not in its values."]}, "run_times": {"this_property": ["r²SCAN+U finite-difference Γ-point phonons with their ground state, 2 runs (18 atoms, spin-polarised): 18 min (120 k-points) and 70 min (480 k-points) on 16 vCPUs (Intel Xeon).", "r²SCAN+U single point with Berry-phase polarisation, 68 runs (18 atoms, spin-polarised): from 17 s (175 k-points) to 1.9 min (240 k-points) on 16 vCPUs, summing to 66 min.", "HSE06 single point (18 atoms, 48 k-points, spin-polarised): 15 min on 16 vCPUs (Intel Xeon).", "HSE06 DFPT permittivity and Born charges with their ground state (18 atoms, 48 k-points, further k-points of its own for the field's response, spin-polarised): 4.2 min on 32 vCPUs (AMD EPYC).", "PBEsol+U single point, 4 runs (18 atoms, spin-polarised): from 8 s (36 k-points, light settings) to 19 s (48 k-points) on 4 vCPUs (AMD EPYC), summing to 62 s.", "PBEsol+U single point (18 atoms, 240 k-points, spin-polarised): 45 s on 16 vCPUs (AMD EPYC).", "PBEsol+U search for the lowest filling of the orbitals, 2 runs (18 atoms, 12 k-points, spin-polarised, light settings): 11 to 15 s each on 4 vCPUs (AMD EPYC).", "PBEsol+U relaxation (18 atoms, 48 k-points, spin-polarised, 13 steps): 26 s on 16 vCPUs (AMD EPYC).", "PBEsol+U single point with band energies, 3 runs (18 atoms, 240 k-points, spin-polarised): from 40 s (bands at 22 k-points) to 51 s (bands at 191 k-points) on 16 vCPUs (AMD EPYC), summing to 2.2 min.", "PBEsol+U DFPT Γ-point phonons, permittivity and Born charges with their ground state (18 atoms, 120 k-points, further k-points of its own for the field's response, spin-polarised): 7.4 min on 16 vCPUs (Intel Xeon).", "PBEsol+U single point with Berry-phase polarisation, 13 runs (18 atoms, 175 k-points, spin-polarised): 18 to 44 s each on 16 vCPUs, summing to 6.8 min.", "Together these used 52 vCPU-hours."]}}